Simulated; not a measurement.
{"material": "amorphous Hf₆₀La₄₀ oxide", "nominal_atomic_percent": {"Hf": 21.43, "La": 14.29, "O": 64.29}, "how_its_cells_were_made": "The learned potential PET-MAD-S 1.6 cooled 6 melts of about 98 atoms (starting temperature 4300 to 4500 K) at 95 to 300 K/ps, with its pressure corrected to DFT's, to 45% of their starting temperature, and then to 300 K in a few ps. VASP, in r²SCAN+rVV10 without spin, then relaxed each glass's atoms and volume at 0 K. Springs kept the hot anions from pairing. So fast a quench leaves more disorder than a real glass has, and the composition may really crystallise or unmix.", "cell": "Number 3 of 6. One cell's values scatter about the glass's.", "atoms_in_the_cell": {"Hf": 21, "La": 14, "O": 63}, "structure": {"method": "A learned potential's quench, last relaxed in r²SCAN+rVV10 by our DFT code.", "cubic_cell_side_angstrom": 11.083, "positions_angstrom": {"Hf": [[4.36, 10.04, 7.57], [3.68, 8.12, 1.56], [4.31, 4.91, 1.79], [10.48, 8.36, 1.35], [7.32, 8.6, 8.06], [9.43, 0.06, 3.8], [0.25, 4.42, 7.64], [9.48, 3.33, 10.05], [10.27, 7.23, 8.62], [4.08, 4.08, 7.29], [5.03, 10.85, 10.78], [9.2, 3.09, 5.21], [5.85, 4.22, 4.72], [7.1, 1.42, 7.76], [10.11, 4.18, 2.21], [2.82, 2.07, 1.68], [7.35, 9.2, 2.53], [1.51, 6.89, 3.33], [4.61, 7.21, 9.57], [2.0, 1.69, 9.39], [10.75, 1.07, 1.05]], "La": [[7.22, 1.87, 1.88], [1.6, 10.13, 4.13], [7.51, 5.94, 0.66], [1.61, 9.42, 10.01], [7.46, 5.1, 7.85], [8.44, 10.44, 10.53], [1.79, 3.44, 4.61], [5.21, 7.64, 4.77], [5.03, 0.75, 4.67], [1.41, 5.49, 10.86], [1.86, 7.14, 6.68], [9.42, 6.85, 4.7], [10.22, 0.52, 7.41], [5.3, 3.2, 10.18]], "O": [[8.39, 8.21, 1.04], [1.12, 6.05, 8.68], [5.28, 5.5, 6.27], [8.94, 0.23, 1.67], [2.3, 5.65, 4.62], [5.99, 4.04, 1.17], [3.21, 3.78, 0.37], [7.29, 10.88, 3.69], [6.6, 6.92, 9.08], [7.61, 4.17, 10.15], [8.51, 7.32, 7.07], [1.37, 8.57, 1.93], [10.77, 6.05, 6.6], [10.58, 4.41, 4.22], [9.54, 9.15, 3.18], [2.98, 0.96, 3.38], [6.5, 1.11, 9.76], [5.86, 8.9, 6.69], [0.83, 2.87, 2.0], [0.17, 0.3, 2.83], [7.79, 4.51, 5.46], [5.08, 6.69, 0.55], [3.5, 8.22, 8.13], [10.27, 4.84, 0.27], [9.7, 5.11, 8.77], [9.31, 2.68, 0.96], [2.71, 6.18, 1.79], [8.02, 10.62, 8.05], [3.43, 10.13, 5.82], [5.42, 8.62, 2.53], [10.81, 6.44, 2.38], [2.13, 4.38, 6.86], [4.32, 5.35, 8.94], [3.16, 8.15, 3.62], [8.32, 1.4, 5.94], [1.67, 1.05, 0.19], [3.49, 2.7, 8.63], [8.88, 8.46, 9.4], [6.57, 10.49, 0.94], [6.01, 3.21, 7.76], [4.29, 3.08, 5.51], [10.66, 10.82, 5.33], [6.35, 2.51, 3.86], [5.66, 9.33, 9.4], [9.96, 1.24, 10.12], [10.88, 2.83, 6.35], [5.47, 0.56, 6.92], [3.58, 0.0, 9.25], [0.61, 7.94, 4.78], [4.6, 1.48, 0.76], [5.33, 5.6, 3.44], [0.59, 3.25, 9.35], [8.73, 2.65, 8.19], [8.35, 4.95, 2.54], [0.42, 8.62, 7.98], [9.28, 2.18, 3.48], [11.02, 7.5, 10.63], [3.52, 3.52, 2.95], [7.38, 7.79, 4.05], [3.6, 9.87, 0.65], [10.78, 10.09, 0.3], [2.9, 7.57, 10.67], [1.19, 0.37, 8.31]]}}, "density": {"method": "The volume that VASP's r²SCAN+rVV10 gave after the learned potential's quench.", "known_error": "It was 4% from the measured density (root mean square) in 45 oxide glasses and dense films.", "g_per_cm3": 8.17}, "thermal_conductivity": {"method": "Calculated by the harmonic theory of Allen and Feldman, in r²SCAN+rVV10 without spin, by our plane-wave PAW DFT code. That relaxed the cell's atoms again at its volume, to 0.003 eV/Å, and found its force constants by perturbation theory, at 500 eV and Γ. They were interpolated to 4×4×4 wavevectors, with the long-ranged forces of the Born charges. A mode's diffusivity sums its couplings to the others by the heat flux, and we gave that sum's delta function a Gaussian's standard deviation of 0.99 meV, which is four spacings of the lower half of the modes. The modes have Bose–Einstein statistics, and the structure is frozen at every temperature. Anharmonicity, the long free paths of sound waves, any electrons' heat and a film's interfaces are left out.", "known_error": "It usually reads low, and it failed its check on films. For about 55 bulk oxide glasses at room temperature, it gave a median 0.8 of the measured value, and 0.65 to 1.1 for eight in ten. About a quarter of those were measured as diffusivities, which we multiplied by our own heat capacities. For 19 oxide and nitride films the median was 0.8 too, but that range was 0.5 to 1.6, and it predicted the changes between one laboratory's films no better than assuming none. In–Zn and In–Ga–Zn oxides read 0.45 to 0.75, and no oxide of Hf or Zr could be checked. Other temperatures are nearly unchecked, and the cold values can be much lower still, as Si₃N₄'s was at 100 K.", "at_300_k_w_per_m_k": 0.748, "along_x_y_and_z_at_300_k_w_per_m_k": [0.785, 0.715, 0.746], "by_temperature_w_per_m_k": {"100 K": 0.387, "150 K": 0.527, "200 K": 0.629, "250 K": 0.699, "300 K": 0.748, "400 K": 0.808, "500 K": 0.84, "600 K": 0.858}}, "dielectric_response": {"method": "Perturbation theory in r²SCAN+rVV10 by our DFT code, on a shifted 2×2×2 mesh, with the ions' part from the harmonic modes at Γ. One soft mode can dominate that part in a cell.", "known_error": "These weren't themselves checked against measurements. In 356 oxide cells both constants were a median 2% above those of a method in VASP, whose static constant erred by about 25% against measured oxides. That one was 1.6 to 1.8 times too high for five of nine films with much La or Zr, and only 0.4 to 0.6 of the four highest measured constants, those of Nb₂O₅, SrTa₂O₆, LaLuO₃ and a bismuth borate.", "electronic_dielectric_constant": 4.33, "static_dielectric_constant": 23.9, "mean_born_charges_e": {"Hf": 4.91, "La": 4.23, "O": -2.57}}, "notes_on_the_results": {"remarks": ["1 of the 6 melts showed Bragg peaks at first, and ended amorphous only when cooled again, faster."]}, "run_times": ["r²SCAN+rVV10 relaxation, perturbation theory with a field and Allen–Feldman sums in our DFT code (98 atoms): 785 s on 16 vCPUs (AMD EPYC)."]}